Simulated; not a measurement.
{"formula": "SnS", "space_group": "Cmcm", "property": "phonon spectrum", "method": {"name": "harmonic phonons by finite displacements in r²SCAN+rVV10", "program": "Our DFT code for the forces and phonopy 4.13 for the interpolation, with our own scripts for the force constants and sums", "known_error": "In our tests of r²SCAN, 11 of 136 crystals with a measured structure had an imaginary mode, and in 7 crystals whose lowest mode was at 20i to 73i cm⁻¹, VASP's lay within 9 cm⁻¹ of it."}, "notes": ["The force constants are from frozen waves at 12 distinct wavevectors, on a superlattice that is at least 13 Å across.", "The LO–TO splitting is from Born charges and ε∞ found by perturbation theory in our DFT code with r²SCAN.", "The optical frequencies at Γ are without the shift of the longitudinal modes.", "The zone's boundary is listed only where a wave doubles the cell.", "The dispersion's lines are in the reciprocal axes of the conventional cell, and run from Γ up to the wave that doubles the primitive cell. A point with * is interpolated, which is least sure for the lowest branches, and can make a real mode imaginary. At ζ = 0 the longitudinal modes have their shift for that direction.", "A negative frequency is an imaginary one.", "Wavevectors q are in the reciprocal axes of the conventional cell. After ≡ comes the shortest equivalent one.", "The values leave out spin–orbit coupling."], "caution": "Some of these results are doubtful; see the notes after them.", "structure": {"cell": {"a": 3.718, "b": 11.409, "c": 5.657}, "sites": [["Sn", "4c", 0, 0.1469, 0.25], ["S", "4c", 0, 0.8034, 0.25]], "relaxed_in": "r²SCAN+rVV10", "starting_structure": "a calculated one from the Materials Project"}, "values": {"has_imaginary_modes": true, "most_imaginary_frequency_cm-1": -50, "most_imaginary_at": "Γ", "highest_frequency_cm-1": 314, "optical_frequencies_at_gamma_cm-1": [-50, 41, 46, 81, 209, 217, 232, 280, 294], "highest_longitudinal_frequency_at_gamma_cm-1": 314, "frequencies_at_zone_boundary_cm-1": {"q = (1, 0, 0) ≡ (0, 1, 0)": [-36, -20, -6, 35, 38, 45, 92, 208, 214, 228, 287, 313], "q = (1/2, 1/2, 0)": [-23, -14, 52, 54, 87, 92, 179, 181, 252, 256, 262, 276], "q = (1, 0, 1/2) ≡ (0, 1, 1/2)": [34, 34, 50, 50, 102, 102, 216, 216, 227, 227, 291, 291], "q = (0, 0, 1/2)": [41, 41, 42, 42, 101, 101, 218, 218, 228, 228, 288, 288], "q = (1/2, 1/2, 1/2)": [44, 44, 91, 91, 97, 97, 206, 206, 242, 242, 279, 279]}, "dispersion_cm-1": {"(ζ, 0, 0)": {"ζ = 0": [-50, 0, 0, 0, 41, 46, 81, 217, 232, 275, 280, 294], "ζ = 1/4*": [-23, -17, 22, 59, 83, 86, 121, 212, 254, 255, 271, 279], "ζ = 1/2": [-23, -13, 48, 56, 88, 91, 178, 181, 250, 256, 263, 275], "ζ = 3/4*": [-9, 19, 39, 57, 82, 89, 126, 208, 250, 250, 265, 283], "ζ = 1": [-36, -20, -6, 35, 38, 45, 92, 208, 214, 228, 287, 313]}, "(0, ζ, 0)": {"ζ = 0": [-50, 0, 0, 0, 41, 46, 81, 209, 217, 232, 280, 314], "ζ = 1/4*": [-48, -7, -6, 17, 41, 45, 83, 209, 217, 231, 282, 314], "ζ = 1/2": [-43, -14, -9, 31, 39, 43, 87, 208, 216, 230, 284, 313], "ζ = 3/4*": [-38, -18, -9, 36, 40, 41, 91, 208, 214, 229, 286, 313], "ζ = 1": [-36, -20, -6, 35, 38, 45, 92, 208, 214, 228, 287, 313]}, "(0, 0, ζ)": {"ζ = 0": [0, 0, 0, 41, 46, 81, 209, 217, 232, 240, 280, 294], "ζ = 1/8*": [-20, 13, 21, 46, 56, 84, 210, 218, 228, 240, 280, 297], "ζ = 1/6*": [-22, 17, 28, 46, 64, 87, 211, 218, 226, 239, 280, 298], "ζ = 1/4*": [-16, 25, 38, 46, 77, 92, 213, 219, 223, 239, 279, 298], "ζ = 3/8*": [27, 34, 45, 46, 93, 100, 216, 219, 223, 235, 281, 295], "ζ = 1/2": [41, 41, 42, 42, 101, 101, 218, 218, 228, 228, 288, 288]}}, "density_of_states": {"bin_width_cm-1": 20, "percent_of_modes": [3, 10, 10, 7, 17, 1, 1, 1, 2, 4, 8, 4, 12, 11, 5, 1], "percent_imaginary": 2.6}, "mean_frequency_cm-1": null, "zero_point_energy_meV_per_atom": null, "vibrational_entropy_J_per_K_mol_atoms": null, "isochoric_heat_capacity_J_per_K_mol_atoms": null}, "ground_state": {"method": "r²SCAN+rVV10", "program": "our DFT code", "energy_above_hull_meV_per_atom": 112, "magnetic_order": "none"}, "notes_on_the_results": {"notes": ["There are imaginary modes at 5 of the 12 wavevectors that were calculated. The lowest calculated mode is 50i cm⁻¹ at Γ. It has 79% of its kinetic energy on S and 21% on Sn, and moves the atoms mostly along c. S moves furthest. So the crystal would distort at 0 K, unless zero-point motion prevents it. Heat can make such a structure stable, which harmonic phonons can't show.", "The sums over the modes don't count as values, since they need every mode to be real. With every imaginary mode, which is 2.6% of all, taken as a real one of the same size, the sums over the zone give a mean frequency of 148 cm⁻¹, a zero-point energy of 27.6 meV per atom, and at 298 K an entropy of 42.0 and a heat capacity of 23.5 J/(K·mol of atoms).", "The remaining notes are on the crystal's structure and ground state.", "The crystal lies 112 meV per atom above another structure of this formula, a measured one (COD 8104281) in space group Pnma.", "At its size, the gap in r²SCAN+rVV10 is typically 20 to 40% too narrow, by our tests, and can be under half the real one."]}, "run_times": {"this_property": ["Our DFT code, r²SCAN+rVV10 single point (4 atoms, 480 k-points): 13 s on 4 vCPUs (AMD EPYC).", "Our DFT code, r²SCAN+rVV10 single point, 42 runs: from 7 s (4 atoms, 480 k-points) to 31 s (16 atoms, 120 k-points) on 16 vCPUs (AMD EPYC), summing to 12 min.", "Our DFT code, r²SCAN DFPT permittivity and Born charges with their ground state (4 atoms, 192 k-points, further k-points of its own for the field's response): 78 s on 4 vCPUs (Intel Xeon).", "phonopy, phonon spectrum and thermal properties from given force constants (4 atoms): 2 s on 4 vCPUs (AMD EPYC).", "phonopy, phonon density of states from given force constants (4 atoms): 2 s on 4 vCPUs (AMD EPYC).", "phonopy, phonon dispersion from given force constants (4 atoms): 2 s on 4 vCPUs (AMD EPYC).", "Together these used 3.4 vCPU-hours."]}}